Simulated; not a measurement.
{"material": "amorphous SiO₂/largely crystalline HfO₂ with an oxide layer of 75% Rb and 25% Ti", "family": "dipole layers between amorphous silica and largely crystalline hafnia", "design": {"dopant": "Ti", "codopant": "Rb", "share": 75}, "added_cations_1e14_per_cm2": {"Rb": 5.44, "Ti": 1.81}, "method": "Learned potentials made this structure. NEP89 quenched the two films, and PET-MAD relaxed them, and then, with every mass set to 25 u, melted the middle of the stack at 5000 K, held it at 3200 K for 4.5 ps, cooled it to 1400 K in 9 ps and then to 100 K, and relaxed it. r²SCAN at 500 eV (PAW, Γ point, dipole correction) then relaxed it for up to 12 steps, towards 0.12 eV/Å. Atoms tagged 0 stayed where the potentials put them, and those tagged 2 moved as one body. The undoped stacks' and crystalline oxides' values were calculated beforehand in the DFT code, with the same PAW files. A threshold shift is the vacuum step of a blank, which is the same stack with a layer of HfO₂, less this stack's.", "check_against_measurements": "This method missed its check: for six elements, differences between mean shifts were 0.32 V off, where 0.25 was allowed and predicting no change gives 0.44. That supports a large change's direction, and not its size. The other quantities are unchecked. No measured shift was compared for Rb. Measured with Ti alone, in other stacks: about +0.25 V for 1 nm of its oxide (Maeng et al., Applied Physics Letters 96, 082905, 2010).", "limits": "There is no silicon channel, gate metal or fixed charge, and the layer was put at the interface by hand. The potentials have no explicit long-range electrostatics. PET-MAD's energies favour large dipoles more than r²SCAN's do, so it probably exaggerates differences between layers. The slab's free faces can set its gap. The melt's height is fixed by an assumed volume for each oxide, which the added thickness mostly repeats.", "note": "This is one small glass. Its step scatters from glass to glass by 0.6 to 1.2 V, depending on the layer, so only the mean of many is a prediction. A state's shares are as the DFT code divides it among the atoms, and another division would give other shares.", "zero_of_the_shifts": "The blank only adds HfO₂ to HfO₂, which should shift nothing, yet its vacuum step lies 0.26 ± 0.05 V from that of the stack with no layer, for an unknown cause. So the zero of these shifts is unsure by about that much, and those from the blank were mostly more negative than the measured ones.", "threshold_shift_of_all_cells_V": {"mean": -1.564, "standard_error": 0.106, "cells": 126, "mean_from_the_stack_with_no_layer": -1.302}, "r2SCAN": {"vacuum_step_hafnia_less_silica_eV": 0.334, "slab_gap_eV": 3.263, "highest_filled_state_shares": {"O": 0.95, "Si": 0.0, "Hf": 0.04, "Ti": 0.0, "Rb": 0.01}, "lowest_empty_state_shares": {"O": 0.44, "Si": 0.07, "Hf": 0.02, "Ti": 0.02, "Rb": 0.46}, "threshold_shift_V": -1.624, "largest_force_left_eV_per_angstrom": 0.307, "dopants": {"Rb": {"effective_coordination_number": 4.93, "oxygen_bond_angstrom": 2.869, "share_of_its_oxygens_on_Si": 0.52, "share_of_its_oxygens_on_Hf": 0.52}, "Ti": {"effective_coordination_number": 4.51, "oxygen_bond_angstrom": 1.884, "share_of_its_oxygens_on_Si": 0.1, "share_of_its_oxygens_on_Hf": 0.9}}, "Si_O_Si_bridges": 47, "oxygens_on_one_Si": 3, "O_O_bonds": 0}, "structure_from_the_learned_potentials": {"cell_angstrom": [10.5, 10.5, 29.0], "elements": "O Si O Si O O O Si Si Si Si O O O O O O O Si O O O O O O O O Si Si O O O Si Si Si Si O O O O O Si O Si Si O O Si O O O Si Si Si O O Si O O O O O O O O O O Si Si O O Si O O O Hf Hf O O O O Hf Hf O O Hf O O O Hf Hf O Hf O O O O O O Hf Hf Hf O Hf Hf O O O O O O O O O Hf Hf Hf O O O O Hf Hf O O O Hf O O Hf O Hf Hf O Hf O O O O Hf O O O O Ti O Rb O O Rb Ti Rb Rb O Rb O O O Rb", "tags": "000111001000100001110011001000101100001100001110000111111100111110111110122111221122221221111121112222111211111111122221222222111121212122122222111111111111111", "positions_angstrom": [[5.39, 8.342, 5.657], [2.246, 3.444, 5.741], [2.34, 6.485, 7.725], [3.72, 8.706, 10.765], [9.121, 5.12, 10.456], [4.886, 8.709, 14.739], [1.194, 2.421, 5.023], [0.856, 8.887, 6.239], [8.021, 4.086, 9.777], [4.861, 2.137, 6.355], [2.404, 6.354, 6.096], [0.125, 1.775, 7.348], [9.051, 0.109, 10.463], [1.341, 10.381, 5.802], [5.27, 7.155, 7.972], [6.27, 3.005, 6.367], [5.158, 4.375, 8.216], [3.182, 3.914, 9.753], [1.35, 1.523, 11.224], [5.512, 6.659, 13.087], [3.773, 2.955, 5.448], [7.704, 4.504, 8.251], [4.098, 10.281, 10.756], [3.58, 5.078, 12.169], [3.962, 6.274, 5.727], [1.108, 8.76, 7.837], [2.453, 8.098, 9.966], [6.443, 4.4, 7.22], [5.823, 9.786, 6.271], [7.312, 9.922, 5.682], [6.639, 0.15, 10.135], [1.628, 7.661, 5.501], [4.765, 5.178, 13.291], [6.201, 2.878, 11.725], [0.986, 2.712, 8.328], [5.941, 8.342, 8.828], [6.418, 5.698, 6.228], [5.719, 9.681, 7.899], [1.543, 0.113, 11.855], [7.763, 2.15, 12.028], [4.353, 1.982, 7.907], [0.433, 1.247, 5.845], [5.031, 0.62, 5.797], [8.786, 10.09, 6.234], [8.915, 1.692, 10.98], [5.115, 8.075, 10.19], [3.613, 8.233, 12.329], [1.553, 7.498, 8.738], [9.752, 8.802, 5.971], [9.444, 0.815, 5.383], [1.853, 4.984, 5.406], [2.627, 4.152, 11.26], [0.15, 5.171, 9.952], [4.996, 8.232, 13.244], [10.323, 2.091, 11.632], [2.29, 2.721, 11.937], [5.574, 0.107, 11.395], [5.272, 2.567, 10.331], [0.121, 3.906, 8.976], [8.699, 10.322, 7.85], [7.537, 8.462, 9.241], [8.532, 2.544, 9.652], [5.7, 3.858, 13.014], [0.314, 6.688, 9.381], [1.474, 1.778, 9.584], [2.088, 3.343, 7.34], [1.249, 5.041, 11.126], [7.989, 10.079, 9.321], [4.474, 3.167, 9.061], [6.875, 4.247, 10.888], [5.988, 9.302, 12.409], [5.295, 6.881, 6.371], [6.474, 0.342, 16.595], [7.814, 0.518, 23.973], [7.486, 9.268, 22.159], [4.694, 5.721, 19.89], [7.457, 0.588, 18.515], [0.787, 7.585, 20.275], [10.255, 0.522, 23.922], [4.957, 9.274, 21.963], [3.64, 0.344, 19.783], [2.078, 3.939, 18.612], [1.124, 4.017, 22.448], [2.563, 4.016, 23.975], [5.004, 7.522, 23.921], [8.96, 5.768, 23.548], [8.503, 5.7, 18.193], [7.814, 4.017, 23.977], [2.237, 2.267, 22.16], [10.028, 2.236, 19.806], [5.187, 9.349, 16.683], [3.944, 8.53, 18.094], [7.441, 4.005, 18.806], [6.101, 0.585, 20.298], [2.564, 0.516, 23.974], [8.878, 4.078, 20.18], [6.331, 9.261, 18.589], [0.887, 0.559, 20.233], [7.486, 2.269, 22.161], [3.708, 5.767, 23.549], [3.709, 9.266, 23.548], [6.374, 4.019, 22.449], [0.866, 5.803, 18.454], [9.899, 5.916, 19.812], [10.026, 9.441, 19.677], [2.236, 9.268, 22.16], [3.563, 4.038, 20.093], [6.099, 7.391, 20.259], [1.188, 9.267, 18.284], [0.877, 3.908, 20.268], [3.469, 0.154, 16.714], [6.106, 4.012, 20.376], [2.038, 4.212, 16.431], [8.624, 2.384, 18.244], [4.75, 2.243, 19.834], [1.123, 0.518, 22.449], [8.96, 2.268, 23.55], [10.255, 4.023, 23.918], [10.209, 2.275, 21.964], [6.062, 5.617, 18.386], [7.815, 7.517, 23.974], [1.124, 7.518, 22.446], [8.959, 9.267, 23.549], [2.564, 7.516, 23.972], [10.208, 9.277, 21.962], [10.207, 5.776, 21.963], [4.825, 9.128, 19.898], [8.81, 7.695, 19.549], [9.015, 9.91, 17.961], [2.162, 7.481, 18.618], [2.236, 5.766, 22.16], [2.307, 0.584, 18.32], [6.373, 7.518, 22.448], [3.404, 2.392, 18.269], [6.373, 0.517, 22.448], [3.433, 5.673, 18.1], [7.486, 5.767, 22.162], [10.255, 7.523, 23.919], [3.487, 7.396, 20.188], [3.709, 2.267, 23.55], [4.959, 2.273, 21.966], [5.004, 4.022, 23.921], [5.005, 0.519, 23.92], [4.957, 5.776, 21.964], [7.152, 7.214, 18.444], [4.18, 5.189, 14.78], [4.912, 2.526, 15.935], [6.125, 2.412, 18.384], [2.088, 7.124, 16.323], [7.739, 0.442, 14.335], [3.035, 5.656, 16.259], [7.707, 7.016, 11.633], [0.94, 8.221, 12.568], [6.801, 7.723, 16.782], [1.396, 2.02, 14.969], [0.911, 2.188, 18.199], [5.554, 1.381, 12.38], [8.818, 0.583, 20.158], [9.789, 7.602, 16.451]]}, "structure_after_r2SCAN": {"cell_angstrom": [10.5, 10.5, 29.0], "elements": "O Si O Si O O O Si Si Si Si O O O O O O O Si O O O O O O O O Si Si O O O Si Si Si Si O O O O O Si O Si Si O O Si O O O Si Si Si O O Si O O O O O O O O O O Si Si O O Si O O O Hf Hf O O O O Hf Hf O O Hf O O O Hf Hf O Hf O O O O O O Hf Hf Hf O Hf Hf O O O O O O O O O Hf Hf Hf O O O O Hf Hf O O O Hf O O Hf O Hf Hf O Hf O O O O Hf O O O O Ti O Rb O O Rb Ti Rb Rb O Rb O O O Rb", "tags": "000111001000100001110011001000101100001100001110000111111100111110111110122111221122221221111121112222111211111111122221222222111121212122122222111111111111111", "positions_angstrom": [[5.39, 8.342, 5.657], [2.246, 3.444, 5.741], [2.34, 6.485, 7.725], [3.697, 8.678, 10.735], [9.112, 5.132, 10.445], [4.496, 8.439, 14.561], [1.194, 2.421, 5.023], [0.856, 8.887, 6.239], [8.024, 4.079, 9.784], [4.861, 2.137, 6.355], [2.404, 6.354, 6.096], [0.125, 1.775, 7.348], [9.07, 0.1, 10.435], [1.341, 10.381, 5.802], [5.27, 7.155, 7.972], [6.27, 3.005, 6.367], [5.158, 4.375, 8.216], [3.155, 3.871, 9.687], [1.36, 1.49, 11.203], [5.61, 6.558, 12.964], [3.773, 2.955, 5.448], [7.704, 4.504, 8.251], [4.097, 10.246, 10.807], [3.665, 5.012, 12.041], [3.962, 6.274, 5.727], [1.108, 8.76, 7.837], [2.475, 8.128, 9.877], [6.443, 4.4, 7.22], [5.823, 9.786, 6.271], [7.312, 9.922, 5.682], [6.642, 0.083, 10.16], [1.628, 7.661, 5.501], [4.817, 5.113, 13.189], [6.221, 2.814, 11.725], [0.986, 2.712, 8.328], [5.941, 8.342, 8.828], [6.418, 5.698, 6.228], [5.719, 9.681, 7.899], [1.576, 0.111, 11.9], [7.788, 2.112, 12.038], [4.353, 1.982, 7.907], [0.433, 1.247, 5.845], [5.031, 0.62, 5.797], [8.786, 10.09, 6.234], [8.927, 1.666, 10.979], [5.12, 8.087, 10.172], [3.591, 8.057, 12.214], [1.553, 7.498, 8.738], [9.752, 8.802, 5.971], [9.444, 0.815, 5.383], [1.853, 4.984, 5.406], [2.636, 4.124, 11.2], [0.144, 5.176, 9.951], [4.962, 8.073, 13.106], [10.34, 2.065, 11.624], [2.311, 2.697, 11.892], [5.588, 0.027, 11.44], [5.272, 2.554, 10.323], [0.121, 3.906, 8.976], [8.699, 10.322, 7.85], [7.548, 8.437, 9.213], [8.543, 2.537, 9.659], [5.735, 3.778, 13.019], [0.317, 6.672, 9.353], [1.463, 1.747, 9.564], [2.088, 3.343, 7.34], [1.252, 4.992, 11.105], [7.995, 10.054, 9.329], [4.483, 3.158, 9.06], [6.885, 4.198, 10.899], [5.966, 9.216, 12.438], [5.295, 6.881, 6.371], [6.153, 0.177, 16.249], [7.433, 0.324, 23.583], [7.105, 9.074, 21.77], [4.329, 5.536, 19.528], [7.067, 0.405, 18.219], [0.406, 7.394, 19.871], [9.874, 0.329, 23.532], [4.576, 9.081, 21.574], [3.272, 0.161, 19.365], [1.716, 3.759, 18.213], [0.742, 3.824, 22.059], [2.182, 3.823, 23.585], [4.623, 7.329, 23.532], [8.579, 5.574, 23.159], [8.146, 5.498, 17.81], [7.433, 3.824, 23.588], [1.856, 2.074, 21.771], [9.665, 2.05, 19.405], [4.927, 9.161, 16.389], [3.568, 8.382, 17.722], [7.061, 3.822, 18.433], [5.716, 0.41, 19.924], [2.183, 0.323, 23.585], [8.498, 3.869, 19.787], [5.982, 9.079, 18.266], [0.516, 0.383, 19.805], [7.105, 2.076, 21.772], [3.327, 5.574, 23.16], [3.328, 9.073, 23.159], [5.992, 3.826, 22.06], [0.502, 5.618, 18.043], [9.544, 5.704, 19.423], [9.666, 9.258, 19.282], [1.855, 9.074, 21.77], [3.175, 3.856, 19.695], [5.727, 7.197, 19.87], [0.818, 9.076, 17.873], [0.494, 3.729, 19.848], [3.03, -0.028, 16.252], [5.718, 3.824, 19.983], [1.788, 4.085, 16.023], [8.252, 2.196, 17.813], [4.37, 2.064, 19.453], [0.742, 0.324, 22.06], [8.579, 2.075, 23.16], [9.874, 3.83, 23.529], [9.828, 2.082, 21.575], [5.698, 5.429, 18.008], [7.434, 7.324, 23.584], [0.743, 7.325, 22.057], [8.578, 9.074, 23.159], [2.183, 7.323, 23.583], [9.827, 9.084, 21.573], [9.826, 5.583, 21.574], [4.426, 8.946, 19.537], [8.443, 7.499, 19.155], [8.66, 9.751, 17.582], [1.793, 7.31, 18.26], [1.855, 5.573, 21.77], [1.939, 0.413, 17.904], [5.992, 7.324, 22.059], [3.038, 2.209, 17.87], [5.992, 0.324, 22.058], [3.074, 5.536, 17.766], [7.106, 5.574, 21.773], [9.874, 7.33, 23.53], [3.115, 7.224, 19.823], [3.328, 2.074, 23.161], [4.578, 2.08, 21.576], [4.623, 3.828, 23.532], [4.624, 0.326, 23.531], [4.576, 5.583, 21.575], [6.788, 7.03, 18.114], [4.126, 5.147, 14.633], [4.528, 2.258, 15.508], [5.757, 2.22, 18.008], [1.766, 6.964, 15.955], [8.215, 1.406, 15.07], [2.793, 5.531, 15.939], [7.996, 7.193, 11.743], [1.822, 9.01, 14.15], [6.426, 7.56, 16.44], [1.17, 2.094, 14.49], [0.538, 2.023, 17.761], [5.573, 1.338, 12.364], [8.446, 0.407, 19.787], [9.363, 7.344, 16.094]]}, "run_times": ["melt and quench of 2 cells with the learned potential PET-MAD, 64 runs (159 atoms): 2,963 to 5,869 s each on 4 vCPUs (AMD EPYC, Intel Xeon).", "r²SCAN relaxation, 126 runs (159 atoms): 98 to 1,283 s each on 16 vCPUs (AMD EPYC, Intel Xeon).", "HSE06 single point, 4 runs (159 atoms): 597 to 708 s each on 16 vCPUs (AMD EPYC)."]}